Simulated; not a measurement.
{"formula": "C8H10K4O13", "space_group": "C2", "property": "surface energy and band edges", "of": {"face": "(1 1 0)", "terminations": ["H (out of HO), with H at 0.25 Å, O (out of HO) at 0.58 Å and O at 0.68 Å beneath it as cut", "H (out of HO), with O (out of HO) at 0.60 Å and O at 0.75 Å beneath it as cut"]}, "method": {"name": "r²SCAN+rVV10 on a slab", "program": "dft"}, "notes": ["The cut isn't flat, but goes round some atoms.", "The cut breaks 9.8 K–O (2.69 to 2.93 Å) bonds per nm², besides 6.1 H···O (1.75 to 1.89 Å) hydrogen bonds, for the two new faces together.", "The slab's two sides differ, so its energy and stress are their means, and any pair of numbers is in the order of the terminations.", "The slab is bare and stoichiometric. A learned potential (PET-OMat) chose its cut.", "The remaining notes are on the crystal's structure and ground state.", "The gap in r²SCAN+rVV10 is typically 20 to 30% too narrow, by our tests."], "caution": "Some of these results are doubtful; see the notes after them.", "values": {"mean_surface_energy_J_per_m2": null, "ionisation_energy_eV": null, "electron_affinity_eV": null}, "structure": {"cell": {"a": 15.364, "b": 4.975, "c": 12.489, "beta": 127.84}, "sites": [["K", "4c", 0.1203, 0, 0.3873], ["K", "4c", 0.16, 0.4742, 0.1581], ["H", "4c", 0.0266, 0.9735, 0.9642], ["H", "4c", 0.0163, 0.4726, 0.599], ["H", "4c", 0.1123, 0.9523, 0.6303], ["H", "4c", 0.1424, 0.2594, 0.8114], ["H", "4c", 0.2048, 0.947, 0.0246], ["C", "4c", 0.0582, 0.5706, 0.8336], ["C", "4c", 0.0948, 0.5778, 0.669], ["C", "4c", 0.1417, 0.4799, 0.8114], ["C", "4c", 0.1687, 0.5019, 0.6299], ["O", "2a", 0, 0.0955, 0], ["O", "4c", 0.0379, 0.4811, 0.2478], ["O", "4c", 0.0762, 0.8583, 0.6625], ["O", "4c", 0.0896, 0.7352, 0.9283], ["O", "4c", 0.1816, 0.2556, 0.6205], ["O", "4c", 0.2108, 0.6902, 0.6089], ["O", "4c", 0.2485, 0.5857, 0.9072]], "relaxed_in": "r²SCAN+rVV10", "starting_structure": "a measured one from the Crystallography Open Database", "slab": {"atoms": 175, "thickness_A": 23.0, "surface_cell": {"a": 8.07, "b": 10.17, "gamma": 94.4}}}, "ground_state": {"method": "r²SCAN+rVV10", "program": "dft", "energy_above_hull_meV_per_atom": 124, "magnetic_order": "none"}, "notes_on_the_results": {"notes": ["As cut, the slab has an electric field inside, from a polar cut or from charge that passes between its sides, and it wasn't relaxed. Another termination of this face needn't have one. Such a field tilts a slab's levels, and makes its energy depend on its thickness. So its figures are unreliable, and none is given as a value."], "on_the_method": {"known_error": "None applies, since it gives no value."}}, "run_times": {"this_property": ["The learned potential PET-OMat, first guess at the structure, which DFT may not use (35 atoms): 13 s on 4 vCPUs (Intel Xeon).", "The learned potential PET-OMat, screening and relaxations of candidate slabs, 5 runs: from 3.9 min (at most 128 atoms, 1 face) to 18 min (at most 128 atoms, 12 faces) on 16 vCPUs, summing to 39 min.", "r²SCAN+rVV10 relaxation in a fixed cell, 4 runs (8 k-points, cell with vacuum): from 59 s (70 atoms, 9 steps) to 85 s (105 atoms, 8 steps) on 16 vCPUs (Intel Xeon), summing to 5.1 min.", "r²SCAN+rVV10 single point, 19 runs: from 6 s (35 atoms, 45 k-points) to 11 min (175 atoms, 42 k-points, cell with vacuum) on 16 vCPUs, summing to 39 min.", "r²SCAN+rVV10 single point with band energies, 4 runs: from 6 s (35 atoms, 24 k-points, bands at 1 k-point) to 2.9 min (105 atoms, 15 k-points, bands at 26 k-points, cell with vacuum) on 16 vCPUs (Intel Xeon), summing to 5.1 min.", "HSE06 single point with band energies (35 atoms, 24 k-points, bands at 2 k-points): 15 s on 16 vCPUs (AMD EPYC).", "HSE06 single point, 2 runs (70 atoms, cell with vacuum): 2.0 min (9 k-points) and 2.1 min (6 k-points) on 16 vCPUs (Intel Xeon).", "Together these used 25 vCPU-hours.", "These runs were for 5 cuts of its faces together."]}}